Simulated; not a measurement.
{"film": "amorphous InGaZnO₄ of low density (5.24 g/cm³)", "defect": "one added H", "method": "Plane-wave PAW DFT in VASP 6.6.1, with the potentials In_d, Ga_d_GW, Zn, O and H, at 450 eV, in a periodic amorphous cell of about 72 metal atoms, made self-consistent at the one k-point (¼, ¼, ¼). Each run begins with a rough one in PBEsol, which in a charged cell gives a BRMIX warning, as it starts from neutral atoms. Every run is a single point at a structure that r²SCAN relaxed in our DFT code, in a cell that a learned potential had quenched. A defect's structure is a minimum from a search about one site. It needn't be the lowest there, nor its charge the stable one. The cell has one defect for about 100 O, and a uniform background cancels any charge. Its O are matched to the perfect film's by the least movement, which also names any vacant site, and a distance from the defect is from the nearest of that site and its H. The O K edge is the absorption of X-rays by one O's 1s electron, in the dipole approximation, as the mean of three polarisations. The cell is made self-consistent, without spin, with a whole 1s electron or half of one taken from that O and from the cell, in the meta-GGA r²SCAN or LAK. With that density held, the empty levels are found at four special k-points. A line's energy is its level, plus the cost in total energy of the whole hole in the same functional, plus one constant for each method, which puts crystalline ZnO's highest peak at 537.6 eV, the median of seven published spectra, which span 1.1 eV. Lines are Gaussians, 1 eV wide at half height, and there are no vibrations or excitations of a second electron. Everything is for 528 to 548 eV. The edge is where the cross-section first reaches 0.25 Mb, the mean energy is weighted by it, and a peak is a maximum that stands out by 3% of the highest. An initial-state shift is the depth of r²SCAN's 1s level with no hole, less the mean in the perfect cell. For that, the levels of the half of the atoms that lie furthest from the defect are aligned with the perfect cell's. The O is the hydroxyl's, or at a vacancy the one within 4 Å whose level the vacancy changes most, up or down. It's compared with the O at the same site of the perfect film. A film's spectrum would be the mean over all its O. The initial-state shifts aren't corrected for the charged defect's periodic images or background. In, Ga and Zn count as bonded to O within 2.65, 2.35 and 2.5 Å, and to H within 2.45, 2.2 and 2.25, and H to O within 1.3.", "film's_making": "The film is modelled by 8 cubic, periodic and stoichiometric cells of 168 atoms, with no surface and no hydrogen of their own. A learned potential cooled each from a melt, at 10 K/ps from 1,900 to 700 K, in a swollen box that it then released, which left it less dense, with wider voids. r²SCAN relaxed the cells to zero pressure, though a cube keeps a shear stress of about 1 GPa, and aged them: it put a vacancy (neutral, and +2) or a proton at each O, or a hydride beside each metal atom, relaxed, undid that and relaxed again, and kept any form that was over 0.04 eV lower with no O–O or metal–metal bond. A wider search can still find lower ones. A sputtered or ALD film isn't made so, and its structure may differ.", "known_errors": "At three sites in r²SCAN with a whole hole, a 3×3×3 mesh in place of the four k-points changed the cross-section by 1% on average, and moved the edge and peaks by at most 0.1 eV, though a faint peak can come or go. No larger cell was tried, and no second code has repeated a spectrum.", "lab_check": "Six measured peaks of crystalline β-Ga₂O₃, In₂O₃ and Mg(OH)₂ were compared with our nearest ones. On the scale that we had fixed beforehand, from the highest peaks of ZnO and MgO, r²SCAN's with a whole hole were 1.0 eV off on average, or 30% of the peaks' spacing, which misses our bar of 15%. That matched different peaks of MgO, so after seeing the spectra we set the scale here on ZnO alone. On it the miss is 0.5 eV (15%) with a whole hole in either functional, which is no fresh test. Half a hole does as well on the oxides, but gives no separate first peak in the hydroxide. The heights weren't checked, and we found no measured spectrum of a film like these or of a defect.", "series": "O K edges: added H atoms in amorphous InGaZnO₄ of low density (5.24 g/cm³)", "cell": {"name": "cell 1, site 110", "atoms_with_no_defect": "In24 Ga24 Zn24 O96", "side_Å": 13.43, "film's_density_g/cm³": 5.24}, "charge": "+1", "hydrogen_is": "a hydroxyl", "atoms_within_4_Å_of_the_defect_or_described_below,_by_their_numbers_in_this_cell,_xyz_in_Å": "H 168: 0.00 0.00 0.00; O 143: 0.14 -0.87 -0.43; O 110: -0.10 1.58 1.22; Ga 34: 1.73 -1.54 0.32; Zn 63: -1.69 1.80 0.16; O 148: -1.50 1.23 -1.68; In 12: -0.34 -0.64 -2.53; O 150: 2.02 -0.57 1.83; Ga 29: 0.99 0.82 2.48; O 149: 2.96 -0.88 -0.88; O 144: -3.25 0.66 0.54; Zn 67: -3.11 -0.06 -1.44; O 97: -2.24 -1.36 -2.52; O 137: 1.75 -3.37 0.33; O 139: 0.10 0.09 3.86; O 132: 1.24 -1.79 -3.29", "about_this_form": ["A wider search in r²SCAN has since found a lower form at this site and charge.", "The film doesn't go back once this defect is undone, so its changes include a lasting rearrangement."], "O": "atom 143", "is": "a hydroxyl's O", "neighbours_(and_how_many_O_each_metal_has)": "Ga at 1.88 Å (4 O), In at 2.17 Å (5 O); H at 0.977 Å", "from_the_defect_Å": 0.98, "in_the_perfect_film": "Ga at 1.83 Å (4 O), Zn at 2.03 Å (4 O), In at 2.10 Å (5 O)", "moved_from_there_Å": 0.25, "initial-state_shift_in_r²SCAN_eV": 1.09, "of_which_the_change_from_the_perfect_film_eV": 1.25, "absorption_in_the_perfect_film": {"cross-section_in_Mb_at_every_0.5_eV_from_528_eV": {"r²SCAN, whole hole": "0.00 0.00 0.00 0.00 0.00 0.02 0.07 0.18 0.36 0.62 0.86 0.97 0.96 0.86 0.73 0.66 0.74 0.82 0.78 0.70 0.66 0.63 0.63 0.63 0.61 0.57 0.48 0.40 0.38 0.39 0.41 0.43 0.40 0.36 0.34 0.32 0.31 0.32 0.34 0.36 0.38", "r²SCAN, half a hole": "0.00 0.00 0.00 0.00 0.01 0.03 0.09 0.19 0.33 0.49 0.69 0.92 1.01 0.90 0.73 0.73 0.88 0.98 0.95 0.85 0.78 0.76 0.77 0.82 0.85 0.80 0.64 0.53 0.50 0.50 0.53 0.52 0.47 0.44 0.40 0.37 0.37 0.39 0.40 0.41 0.42", "LAK, whole hole": "0.00 0.00 0.00 0.00 0.00 0.03 0.09 0.21 0.42 0.72 0.91 0.95 0.93 0.82 0.69 0.64 0.72 0.76 0.72 0.67 0.60 0.55 0.57 0.61 0.61 0.55 0.45 0.39 0.37 0.39 0.43 0.42 0.38 0.35 0.33 0.31 0.31 0.32 0.34 0.36 0.38"}, "peaks_in_eV_(and_Mb)": {"r²SCAN, whole hole": "533.7 (0.98), 536.5 (0.82), 543.4 (0.43)", "r²SCAN, half a hole": "533.9 (1.01), 536.6 (0.99), 540.0 (0.85), 543.1 (0.53)", "LAK, whole hole": "533.5 (0.95), 536.4 (0.76), 539.8 (0.62), 543.2 (0.43)"}, "edge_eV": {"r²SCAN, whole hole": 531.73, "r²SCAN, half a hole": 531.73, "LAK, whole hole": 531.63}, "mean_energy_eV": {"r²SCAN, whole hole": 538.43, "r²SCAN, half a hole": 538.78, "LAK, whole hole": 538.35}}, "absorption_with_the_defect": {"cross-section_in_Mb_at_every_0.5_eV_from_528_eV": {"r²SCAN, whole hole": "0.00 0.00 0.00 0.00 0.00 0.00 0.00 0.00 0.00 0.02 0.08 0.19 0.39 0.65 0.81 0.99 1.26 1.29 1.07 0.86 0.96 1.12 1.14 1.00 0.80 0.68 0.64 0.63 0.58 0.48 0.40 0.37 0.37 0.35 0.33 0.32 0.34 0.35 0.31 0.29 0.32", "r²SCAN, half a hole": "0.00 0.00 0.00 0.00 0.00 0.00 0.00 0.00 0.01 0.03 0.08 0.19 0.32 0.43 0.54 0.65 0.75 0.80 0.79 0.80 0.92 1.12 1.29 1.32 1.24 1.12 1.02 0.99 0.97 0.80 0.60 0.51 0.50 0.47 0.43 0.43 0.43 0.38 0.34 0.35 0.37", "LAK, whole hole": "0.00 0.00 0.00 0.00 0.00 0.00 0.00 0.00 0.00 0.03 0.09 0.19 0.39 0.65 0.83 1.03 1.29 1.27 1.05 0.85 0.92 1.07 1.11 0.96 0.76 0.63 0.59 0.61 0.59 0.49 0.40 0.37 0.35 0.33 0.32 0.33 0.35 0.33 0.30 0.30 0.32"}, "peaks_in_eV_(and_Mb)": {"r²SCAN, whole hole": "536.3 (1.32), 538.8 (1.15)", "r²SCAN, half a hole": "539.4 (1.32)", "LAK, whole hole": "536.2 (1.32), 538.8 (1.12)"}, "edge_eV": {"r²SCAN, whole hole": 533.68, "r²SCAN, half a hole": 533.73, "LAK, whole hole": 533.69}, "mean_energy_eV": {"r²SCAN, whole hole": 539.31, "r²SCAN, half a hole": 540.15, "LAK, whole hole": 539.28}}, "change_from_the_perfect_film_eV": {"edge": {"r²SCAN, whole hole": 1.95, "r²SCAN, half a hole": 2.0, "LAK, whole hole": 2.06}, "mean energy": {"r²SCAN, whole hole": 0.88, "r²SCAN, half a hole": 1.37, "LAK, whole hole": 0.93}}, "run_times": ["r²SCAN ground state, with core levels and field gradients, in VASP, 2 runs (168 to 169 atoms): 594 to 1,159 s each on 16 vCPUs (AMD EPYC, Intel Xeon).", "r²SCAN single point with a core hole, and its absorption at that density, in VASP, 2 runs (168 to 169 atoms): 2,703 to 3,064 s each on 16 vCPUs (AMD EPYC).", "r²SCAN single point with half a core hole, and its absorption at that density, in VASP, 2 runs (168 to 169 atoms): 2,255 to 2,531 s each on 16 vCPUs (Intel Xeon).", "LAK single point with a core hole, and its absorption at that density, in VASP, 2 runs (168 to 169 atoms): 2,650 to 3,257 s each on 16 vCPUs (AMD EPYC, Intel Xeon).", "LAK ground state, with core levels and field gradients, in VASP, 2 runs (168 to 169 atoms): 711 to 1,158 s each on 16 vCPUs (AMD EPYC, Intel Xeon)."]}